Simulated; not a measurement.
{"formula": "C4H8Br2CdO4Pb2", "space_group": "P-1", "property": "band gap", "method": {"name": "HSE06, without phonons or spin–orbit coupling, but for the values that name the coupling", "program": "dft", "known_error": "In our tests on ten halides of Tl or Pb, HSE06 without spin–orbit coupling missed the measured gap by 0.3 eV on average, either way."}, "notes": ["HSE06's band edges were sought on its k-mesh, at points where the ground state's bands lie at or near their edges, and where its own levels pointed to a narrower gap. So a place that symmetry doesn't fix is usually taken from those bands, and is only rough.", "The change that spin–orbit coupling makes to the gap is from HSE06 made self-consistent with it.", "In our tests on five halides of Tl or Pb, HSE06's gap with the coupling was 0.4 to 1.0 eV narrower than the measured one.", "Coordinates of k are in the reciprocal axes of the conventional cell."], "structure": {"cell": {"a": 7.352, "b": 8.106, "c": 10.754, "alpha": 84.57, "beta": 89.44, "gamma": 64.19}, "sites": [["Pb", "2i", 0.0797, 0.1659, 0.3906], ["Pb", "2i", 0.246, 0.9262, 0.1018], ["Cd", "2i", 0.1765, 0.0447, 0.744], ["H", "2i", 0.1136, 0.3349, 0.9889], ["H", "2i", 0.1184, 0.573, 0.0989], ["H", "2i", 0.1582, 0.5479, 0.865], ["H", "2i", 0.2213, 0.6335, 0.4232], ["H", "2i", 0.288, 0.661, 0.9286], ["H", "2i", 0.4373, 0.6332, 0.3479], ["H", "2i", 0.4518, 0.6538, 0.5791], ["H", "2i", 0.4677, 0.8386, 0.4867], ["C", "2i", 0.023, 0.6833, 0.0282], ["C", "2i", 0.1362, 0.6725, 0.9076], ["C", "2i", 0.3017, 0.7182, 0.3967], ["C", "2i", 0.366, 0.7747, 0.5131], ["O", "2i", 0.0306, 0.8313, 0.8225], ["O", "2i", 0.0347, 0.1405, 0.9291], ["O", "2i", 0.1739, 0.876, 0.3172], ["O", "2i", 0.1922, 0.9038, 0.5682], ["Br", "2i", 0.173, 0.3619, 0.6566], ["Br", "2i", 0.4429, 0.1878, 0.1801]], "relaxed_in": "r²SCAN+rVV10", "starting_structure": "a measured one from the Crystallography Open Database"}, "values": {"band_gap_eV": 4.31, "gap_type": "indirect", "valence_top_at": "near k = (0.5, 0.34, −0.39)", "conduction_bottom_at": "zone-boundary point k = (0.5, 0, −0.5)", "least_direct_gap_eV": 4.42, "least_direct_gap_at": "near k = (0.41, 0.04, −0.38)", "band_gap_with_spin_orbit_eV": 4.08, "least_direct_gap_with_spin_orbit_eV": 4.18}, "ground_state": {"method": "r²SCAN+rVV10", "program": "dft", "energy_above_hull_meV_per_atom": 157, "band_gap_eV": 3.56, "band_gap_with_spin_orbit_eV": 3.35, "magnetic_order": "none"}, "notes_on_the_results": {"notes": ["At their nearest, the two edges' k-points lie 0.29 Å⁻¹ apart."]}, "run_times": {"this_property": ["HSE06 single point with band energies, 2 runs (42 atoms): 63 s (8 k-points, bands at 5 k-points) and 67 s (12 k-points, bands at 8 k-points) on 16 vCPUs (AMD EPYC).", "HSE06+SOC single point with band energies (42 atoms, 8 k-points, bands at 5 k-points): 3.5 min on 32 vCPUs (AMD EPYC).", "Together these used 2.5 vCPU-hours."]}}